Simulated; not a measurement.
{"material": "amorphous Ti₀.₉Si₀.₁O₂ on Si₃Ge", "family": "amorphous insulators on silicon, germanium and other cubic channels", "design": {"channel": "Si3Ge", "host": "Ti", "guest": "Si", "share": 0.1, "nitrogen": 0}, "what": "one periodic stack of amorphous Ti₀.₉Si₀.₁O₂ and Si₃Ge(001), with two interfaces", "formula": "Ti36Ge24O96Si68", "method": "A stack is periodic, with two abrupt interfaces on Si₃Ge(001), and has no native oxide, interlayer, hydrogen or fixed charge. The insulator has just enough extra anions to take the electrons of the faces' cut bonds. The channel is an unstrained, ordered cell of eight atoms, and not a random alloy. The insulator was melted and quenched between the faces by the learned potential PET-MAD, with every mass set to 25 u, under restraints that keep the channel whole, its back bonds free of anions, the anions apart and the film unpolarised. Then r²SCAN relaxed it for up to about eight steps at one k-point, with the channel's inner planes held, and lined up the two sides by the potentials at their atoms. The insulator's edges are medians over 6 cells of the glass alone, which PET-MAD quenched and r²SCAN relaxed. They are from PBE0 with 1/ε∞ of exact exchange, in one snapshot of PET-MAD's zero-point and 300 K vibrations. The channel's edges are HSE06's at r²SCAN's lattice, with the valence edge raised as spin–orbit coupling raises r²SCAN's. The code is our DFT code, but for the channel's lattice and spin–orbit shift and the glass's ε∞, which are VASP's.", "check_against_measurements": {"summary": "This method failed its check, against internal photoemission from one group on 12 channels and photoemission from seven groups on silicon. Between channels, a change in the insulator's conduction edge over the channel's valence edge was 0.68 eV off (root mean square), where 0.5 was allowed and predicting no change gives 0.70. A change of insulator was 0.69 eV off for electrons, against 0.64, and 0.87 for holes, against 0.92. Without silica, both were about twice as far off as predicting no change. Against internal photoemission, the conduction edges of insulators other than silica lay 0.5 eV too low on silicon, on average, and 0.5 eV too high on germanium. Barriers for holes were 0.7 eV too high on average, and Al₂O₃'s and HfO₂'s on silicon 0.9 to 2.3 eV too high. Nine of the alloy channels weren't compared, SiGe among them. The channel's gap, which the barrier for electrons subtracts, is unchecked, as are the density, the permittivity and the bonds.", "properties": {}}, "caveats": ["The potential feels no long-range field, and it sets where the ions near the interface end up, and so the interface's dipole. Melting eight pairs again in r²SCAN moved their mean barriers by up to 0.7 eV, and the standard errors leave that out.", "A stack has a gap if r²SCAN gives it over 0.3 eV at its one k-point. The others are averaged in, and the mean is unsound if they are the majority.", "By our own rule, a cell is partly crystallised if its cations' strongest Bragg peak is over half a perfect crystal's. Glassy ones have 0.15 to 0.4 of it, and some lie between.", "The hybrid's gaps of these glasses can miss those of real films by about 2 eV either way. Silica's is 9.9 eV against a measured 8.9 (Afanas'ev and Stesmans, 2000)."], "against_photoemission": "This very pair wasn't compared. In the check's TiO₂ on Si, the barrier for holes is 1.13 eV above one group's measured value. This design may miss by another amount.", "this_stack": {"electron_barrier_ev": 0.488, "hole_barrier_ev": 3.598, "r2scan_gap_at_one_k_point_ev": 0.521}, "mean_of_all_stacks": {"electron_barrier_ev": 0.459, "hole_barrier_ev": 3.626, "percent_with_a_gap": 50.0}, "partly_crystallised": false, "strongest_bragg_peak_of_the_cations": 0.227, "mean_atom_of_the_channel_faces": {"bonds_to_insulator_anions": 2.062, "bonds_to_insulator_cations": 0.062, "bonds_along_the_face": 0.0, "share_with_under_four_bonds": 0.0}, "largest_force_left_ev_angstrom": 0.091, "quench_ps": 14.1, "structure_from_learned_potential": {"lattice_angstrom": [[10.99, 0.0, 0.0], [0.0, 10.99, 0.0], [0.0, 0.0, 30.981]], "sites_fractional": [["Si", 0.0166, 0.0372, 0.45], ["Si", 0.2328, 0.2282, 0.4354], ["Si", 0.9726, 0.4851, 0.4431], ["Si", 0.2684, 0.7787, 0.4462], ["Si", 0.4682, 0.9895, 0.4453], ["Si", 0.7715, 0.2784, 0.442], ["Si", 0.5216, 0.5215, 0.4456], ["Si", 0.7362, 0.72, 0.4437], ["Ge", 0.1186, 0.3781, 0.3994], ["Si", 0.374, 0.1203, 0.395], ["Ge", 0.1153, 0.8793, 0.4046], ["Si", 0.3771, 0.6329, 0.403], ["Ge", 0.6199, 0.3759, 0.3999], ["Si", 0.8791, 0.1326, 0.4009], ["Ge", 0.6229, 0.8759, 0.4055], ["Si", 0.8744, 0.6244, 0.397], ["Si", 0.9992, 0.2504, 0.354], ["Ge", 0.2435, 0.9949, 0.354], ["Si", 0.0004, 0.752, 0.3561], ["Ge", 0.2531, 0.505, 0.3567], ["Si", 0.4996, 0.2493, 0.3545], ["Ge", 0.7507, 0.0009, 0.3579], ["Si", 0.5016, 0.752, 0.3565], ["Ge", 0.7484, 0.499, 0.3534], ["Si", 0.1236, 0.1264, 0.3104], ["Si", 0.3764, 0.3736, 0.3104], ["Si", 0.1236, 0.6264, 0.3104], ["Si", 0.3764, 0.8736, 0.3104], ["Si", 0.6236, 0.1264, 0.3104], ["Si", 0.8764, 0.3736, 0.3104], ["Si", 0.6236, 0.6264, 0.3104], ["Si", 0.8764, 0.8736, 0.3104], ["Si", 0.9986, 0.0014, 0.267], ["Si", 0.2514, 0.2486, 0.267], ["Si", 0.9986, 0.5014, 0.267], ["Si", 0.2514, 0.7486, 0.267], ["Si", 0.4986, 0.0014, 0.267], ["Si", 0.7514, 0.2486, 0.267], ["Si", 0.4986, 0.5014, 0.267], ["Si", 0.7514, 0.7486, 0.267], ["Ge", 0.1236, 0.3736, 0.2227], ["Si", 0.3764, 0.1264, 0.2227], ["Ge", 0.1236, 0.8736, 0.2227], ["Si", 0.3764, 0.6264, 0.2227], ["Ge", 0.6236, 0.3736, 0.2227], ["Si", 0.8764, 0.1264, 0.2227], ["Ge", 0.6236, 0.8736, 0.2227], ["Si", 0.8764, 0.6264, 0.2227], ["Si", 0.9986, 0.2486, 0.1774], ["Ge", 0.2514, 0.0014, 0.1774], ["Si", 0.9986, 0.7486, 0.1774], ["Ge", 0.2514, 0.5014, 0.1774], ["Si", 0.4986, 0.2486, 0.1774], ["Ge", 0.7514, 0.0014, 0.1774], ["Si", 0.4986, 0.7486, 0.1774], ["Ge", 0.7514, 0.5014, 0.1774], ["Si", 0.1236, 0.1264, 0.133], ["Si", 0.3764, 0.3736, 0.133], ["Si", 0.1236, 0.6264, 0.133], ["Si", 0.3764, 0.8736, 0.133], ["Si", 0.6236, 0.1264, 0.133], ["Si", 0.8764, 0.3736, 0.133], ["Si", 0.6236, 0.6264, 0.133], ["Si", 0.8764, 0.8736, 0.133], ["Si", 0.0016, 0.9991, 0.0895], ["Si", 0.2496, 0.2498, 0.0872], ["Si", 0.0027, 0.4972, 0.09], ["Si", 0.2464, 0.7494, 0.0872], ["Si", 0.4985, 0.9991, 0.0905], ["Si", 0.7468, 0.254, 0.0907], ["Si", 0.4951, 0.5055, 0.0884], ["Si", 0.7478, 0.7494, 0.0886], ["Ge", 0.1178, 0.3687, 0.0408], ["Si", 0.3747, 0.1186, 0.0457], ["Ge", 0.1048, 0.8618, 0.0417], ["Si", 0.3723, 0.6279, 0.0409], ["Ge", 0.5994, 0.3579, 0.0465], ["Si", 0.8802, 0.1312, 0.0494], ["Ge", 0.6115, 0.8681, 0.0435], ["Si", 0.8723, 0.6172, 0.0483], ["Si", 0.9631, 0.2677, 0.9985], ["Ge", 0.2572, 0.9736, 0.0008], ["Si", 0.9951, 0.7129, 0.9966], ["Ge", 0.2251, 0.5187, 0.9939], ["Si", 0.5052, 0.1853, 0.9913], ["Ge", 0.7364, 0.0212, 0.0078], ["Si", 0.4677, 0.7715, 0.994], ["Ge", 0.7508, 0.4743, 0.0069], ["O", 0.6602, 0.8894, 0.7959], ["Ti", 0.3381, 0.9917, 0.5882], ["O", 0.2694, 0.2625, 0.7084], ["O", 0.0397, 0.8053, 0.6473], ["O", 0.0282, 0.1284, 0.7353], ["O", 0.4964, 0.9788, 0.5704], ["Ti", 0.9047, 0.5987, 0.7754], ["Ti", 0.3256, 0.6531, 0.7272], ["O", 0.2465, 0.8584, 0.6029], ["O", 0.5217, 0.7351, 0.9473], ["O", 0.165, 0.0088, 0.7931], ["O", 0.2666, 0.0547, 0.5413], ["O", 0.8252, 0.5909, 0.5778], ["O", 0.4802, 0.4648, 0.4913], ["Ti", 0.9449, 0.4219, 0.8679], ["O", 0.1457, 0.072, 0.8667], ["Ti", 0.6436, 0.9077, 0.5818], ["O", 0.2952, 0.8749, 0.8646], ["O", 0.4278, 0.8047, 0.7079], ["O", 0.3227, 0.1784, 0.7983], ["O", 0.1267, 0.266, 0.6267], ["Ti", 0.418, 0.8013, 0.9031], ["Ti", 0.9081, 0.0196, 0.5551], ["O", 0.642, 0.4115, 0.6387], ["O", 0.2691, 0.2497, 0.9186], ["O", 0.3879, 0.3787, 0.6528], ["O", 0.5375, 0.2866, 0.7198], ["O", 0.8215, 0.7343, 0.8033], ["O", 0.7101, 0.0409, 0.8643], ["O", 0.7063, 0.1807, 0.663], ["O", 0.571, 0.6658, 0.6439], ["O", 0.0105, 0.2103, 0.9536], ["O", 0.3974, 0.3496, 0.8657], ["O", 0.4195, 0.9568, 0.7962], ["Ti", 0.3952, 0.3875, 0.72], ["O", 0.5841, 0.1527, 0.8061], ["Ti", 0.1859, 0.1522, 0.7542], ["O", 0.4618, 0.0923, 0.9512], ["O", 0.6903, 0.7652, 0.7196], ["O", 0.928, 0.743, 0.7329], ["Ti", 0.5127, 0.5079, 0.6413], ["O", 0.1324, 0.3087, 0.779], ["Ti", 0.1249, 0.6179, 0.526], ["O", 0.9102, 0.738, 0.9545], ["O", 0.1356, 0.1282, 0.4569], ["O", 0.9563, 0.016, 0.4973], ["O", 0.4662, 0.5184, 0.585], ["O", 0.2989, 0.2806, 0.4788], ["Ti", 0.791, 0.7271, 0.5472], ["O", 0.8087, 0.7474, 0.4885], ["O", 0.0918, 0.7866, 0.8309], ["O", 0.6344, 0.906, 0.6397], ["O", 0.3692, 0.8838, 0.4594], ["O", 0.1139, 0.6347, 0.9836], ["Ti", 0.6731, 0.7556, 0.8348], ["O", 0.7227, 0.0263, 0.5431], ["O", 0.1906, 0.0346, 0.9538], ["Ti", 0.4473, 0.2234, 0.9138], ["Ti", 0.5805, 0.7933, 0.6778], ["Ti", 0.7996, 0.9363, 0.9007], ["O", 0.254, 0.4888, 0.9378], ["O", 0.7898, 0.1819, 0.7548], ["Ti", 0.0437, 0.9461, 0.8321], ["O", 0.3565, 0.86, 0.9733], ["O", 0.7141, 0.2243, 0.4862], ["Ti", 0.4548, 0.2831, 0.8148], ["Ti", 0.7961, 0.8445, 0.7528], ["O", 0.2811, 0.0359, 0.7217], ["Ti", 0.6484, 0.1681, 0.7186], ["Ti", 0.246, 0.7118, 0.8363], ["Ti", 0.4122, 0.9573, 0.7364], ["O", 0.4335, 0.0865, 0.8662], ["O", 0.9518, 0.5206, 0.9148], ["Si", 0.6898, 0.4982, 0.8206], ["O", 0.0344, 0.4711, 0.5769], ["Ti", 0.8244, 0.6234, 0.9193], ["O", 0.8877, 0.1688, 0.5823], ["Ti", 0.6211, 0.1421, 0.5241], ["Ti", 0.7211, 0.2797, 0.6175], ["Ti", 0.1367, 0.1533, 0.9201], ["Ti", 0.5604, 0.999, 0.8298], ["Ti", 0.704, 0.2202, 0.8511], ["O", 0.8296, 0.9787, 0.7198], ["O", 0.6195, 0.2412, 0.5719], ["O", 0.6483, 0.1545, 0.9976], ["O", 0.0667, 0.7275, 0.5664], ["O", 0.3373, 0.1052, 0.6309], ["O", 0.6301, 0.6202, 0.4552], ["O", 0.6284, 0.3654, 0.8229], ["O", 0.022, 0.5484, 0.4868], ["O", 0.2593, 0.4987, 0.7406], ["O", 0.081, 0.2525, 0.5362], ["O", 0.7249, 0.5577, 0.9576], ["Si", 0.099, 0.8373, 0.6007], ["O", 0.5972, 0.6155, 0.8204], ["O", 0.9577, 0.5774, 0.6521], ["O", 0.9888, 0.5104, 0.8176], ["O", 0.4238, 0.3994, 0.7794], ["O", 0.8682, 0.377, 0.6155], ["O", 0.2171, 0.5319, 0.836], ["O", 0.3074, 0.7161, 0.7829], ["O", 0.4754, 0.3109, 0.9642], ["O", 0.7697, 0.5052, 0.7756], ["O", 0.8541, 0.2836, 0.8589], ["O", 0.3352, 0.296, 0.565], ["Ti", 0.3929, 0.4434, 0.5418], ["O", 0.7608, 0.7705, 0.8873], ["O", 0.4496, 0.547, 0.7018], ["Ti", 0.2944, 0.0352, 0.8364], ["O", 0.781, 0.9787, 0.955], ["Ti", 0.1371, 0.4649, 0.7819], ["O", 0.8318, 0.8657, 0.5755], ["O", 0.2038, 0.7231, 0.4888], ["O", 0.9173, 0.9889, 0.7936], ["O", 0.6335, 0.7598, 0.5557], ["O", 0.1972, 0.691, 0.6959], ["Ti", 0.0126, 0.2957, 0.5869], ["Si", 0.9205, 0.5166, 0.6069], ["Si", 0.8966, 0.0798, 0.7509], ["O", 0.2542, 0.524, 0.535], ["O", 0.0429, 0.9653, 0.5825], ["O", 0.0955, 0.3484, 0.8772], ["O", 0.5106, 0.0716, 0.4859], ["O", 0.5439, 0.8481, 0.8657], ["O", 0.7788, 0.5258, 0.8621], ["O", 0.8619, 0.3683, 0.9869], ["O", 0.0288, 0.5439, 0.7397], ["Ti", 0.2458, 0.4174, 0.8865], ["O", 0.3602, 0.667, 0.8822], ["O", 0.8697, 0.3835, 0.4563], ["Ti", 0.0304, 0.6859, 0.6885], ["Ti", 0.2376, 0.2118, 0.5285], ["Ti", 0.2811, 0.2514, 0.6484], ["O", 0.6103, 0.2455, 0.8952], ["O", 0.9496, 0.9562, 0.8827], ["O", 0.5523, 0.0291, 0.7191]]}, "structure_after_r2scan": {"lattice_angstrom": [[10.99, 0.0, 0.0], [0.0, 10.99, 0.0], [0.0, 0.0, 30.981]], "sites_fractional": [["Si", 0.0211, 0.036, 0.4493], ["Si", 0.2348, 0.2315, 0.4376], ["Si", 0.974, 0.4854, 0.4415], ["Si", 0.2753, 0.7803, 0.4434], ["Si", 0.4719, 0.9894, 0.4436], ["Si", 0.7784, 0.2784, 0.4411], ["Si", 0.5229, 0.5214, 0.4449], ["Si", 0.7369, 0.7159, 0.4442], ["Ge", 0.1219, 0.3787, 0.3998], ["Si", 0.3751, 0.1244, 0.3961], ["Ge", 0.1171, 0.8786, 0.4045], ["Si", 0.3813, 0.6323, 0.4021], ["Ge", 0.6213, 0.3739, 0.4007], ["Si", 0.8845, 0.1331, 0.4007], ["Ge", 0.6277, 0.8759, 0.4061], ["Si", 0.8743, 0.6247, 0.3968], ["Si", 0.002, 0.2518, 0.3536], ["Ge", 0.245, 0.9977, 0.3542], ["Si", 0.0003, 0.752, 0.3555], ["Ge", 0.2551, 0.5059, 0.356], ["Si", 0.5004, 0.25, 0.3542], ["Ge", 0.7535, 0.002, 0.3575], ["Si", 0.5042, 0.7533, 0.356], ["Ge", 0.7484, 0.4983, 0.3533], ["Si", 0.1236, 0.1264, 0.3104], ["Si", 0.3764, 0.3736, 0.3104], ["Si", 0.1236, 0.6264, 0.3104], ["Si", 0.3764, 0.8736, 0.3104], ["Si", 0.6236, 0.1264, 0.3104], ["Si", 0.8764, 0.3736, 0.3104], ["Si", 0.6236, 0.6264, 0.3104], ["Si", 0.8764, 0.8736, 0.3104], ["Si", 0.9986, 0.0014, 0.267], ["Si", 0.2514, 0.2486, 0.267], ["Si", 0.9986, 0.5014, 0.267], ["Si", 0.2514, 0.7486, 0.267], ["Si", 0.4986, 0.0014, 0.267], ["Si", 0.7514, 0.2486, 0.267], ["Si", 0.4986, 0.5014, 0.267], ["Si", 0.7514, 0.7486, 0.267], ["Ge", 0.1236, 0.3736, 0.2227], ["Si", 0.3764, 0.1264, 0.2227], ["Ge", 0.1236, 0.8736, 0.2227], ["Si", 0.3764, 0.6264, 0.2227], ["Ge", 0.6236, 0.3736, 0.2227], ["Si", 0.8764, 0.1264, 0.2227], ["Ge", 0.6236, 0.8736, 0.2227], ["Si", 0.8764, 0.6264, 0.2227], ["Si", 0.9986, 0.2486, 0.1774], ["Ge", 0.2514, 0.0014, 0.1774], ["Si", 0.9986, 0.7486, 0.1774], ["Ge", 0.2514, 0.5014, 0.1774], ["Si", 0.4986, 0.2486, 0.1774], ["Ge", 0.7514, 0.0014, 0.1774], ["Si", 0.4986, 0.7486, 0.1774], ["Ge", 0.7514, 0.5014, 0.1774], ["Si", 0.1236, 0.1264, 0.133], ["Si", 0.3764, 0.3736, 0.133], ["Si", 0.1236, 0.6264, 0.133], ["Si", 0.3764, 0.8736, 0.133], ["Si", 0.6236, 0.1264, 0.133], ["Si", 0.8764, 0.3736, 0.133], ["Si", 0.6236, 0.6264, 0.133], ["Si", 0.8764, 0.8736, 0.133], ["Si", 0.0016, 0.9984, 0.0902], ["Si", 0.2506, 0.25, 0.0881], ["Si", 0.0046, 0.4957, 0.0898], ["Si", 0.2469, 0.7475, 0.0874], ["Si", 0.5007, 0.9976, 0.0901], ["Si", 0.7493, 0.2522, 0.0903], ["Si", 0.4978, 0.5028, 0.0887], ["Si", 0.7497, 0.7482, 0.0885], ["Ge", 0.1212, 0.3671, 0.0402], ["Si", 0.3776, 0.1231, 0.0469], ["Ge", 0.1055, 0.8637, 0.0425], ["Si", 0.3756, 0.6251, 0.0417], ["Ge", 0.6049, 0.3599, 0.0456], ["Si", 0.8835, 0.1294, 0.0489], ["Ge", 0.6166, 0.867, 0.0423], ["Si", 0.8766, 0.6177, 0.0481], ["Si", 0.9684, 0.2645, 0.9982], ["Ge", 0.2597, 0.9793, 0.0061], ["Si", 0.0034, 0.7122, 0.9978], ["Ge", 0.2302, 0.5177, 0.9948], ["Si", 0.5157, 0.1995, 0.9963], ["Ge", 0.7411, 0.0202, 0.0075], ["Si", 0.4657, 0.7727, 0.9965], ["Ge", 0.7604, 0.4734, 0.0074], ["O", 0.6806, 0.8722, 0.7939], ["Ti", 0.3392, 0.9695, 0.5861], ["O", 0.2838, 0.2402, 0.7075], ["O", 0.0436, 0.7886, 0.646], ["O", 0.0466, 0.1082, 0.7334], ["O", 0.4947, 0.9422, 0.5703], ["Ti", 0.9194, 0.5745, 0.7738], ["Ti", 0.3368, 0.6305, 0.724], ["O", 0.2441, 0.8382, 0.6001], ["O", 0.5107, 0.7331, 0.9485], ["O", 0.1818, 0.9948, 0.7929], ["O", 0.2723, 0.0342, 0.5387], ["O", 0.8362, 0.5723, 0.5767], ["O", 0.4721, 0.4585, 0.4887], ["Ti", 0.9562, 0.4111, 0.8694], ["O", 0.1682, 0.057, 0.8672], ["Ti", 0.6489, 0.8873, 0.58], ["O", 0.3108, 0.8526, 0.8629], ["O", 0.4439, 0.781, 0.706], ["O", 0.3418, 0.1613, 0.7991], ["O", 0.1224, 0.2381, 0.632], ["Ti", 0.4342, 0.7776, 0.8968], ["Ti", 0.9085, 0.0104, 0.5537], ["O", 0.6418, 0.3852, 0.6363], ["O", 0.277, 0.2425, 0.9192], ["O", 0.39, 0.3578, 0.6509], ["O", 0.5503, 0.2667, 0.7181], ["O", 0.8395, 0.714, 0.8004], ["O", 0.726, 0.0236, 0.8649], ["O", 0.7109, 0.1537, 0.6602], ["O", 0.5769, 0.6379, 0.6392], ["O", 0.0185, 0.209, 0.9529], ["O", 0.4079, 0.3352, 0.8653], ["O", 0.4385, 0.9399, 0.7959], ["Ti", 0.4079, 0.3657, 0.7177], ["O", 0.6007, 0.1394, 0.8081], ["Ti", 0.2027, 0.1316, 0.754], ["O", 0.4662, 0.0955, 0.9567], ["O", 0.7037, 0.738, 0.7167], ["O", 0.9436, 0.7189, 0.7308], ["Ti", 0.5136, 0.4806, 0.6352], ["O", 0.1487, 0.2867, 0.7796], ["Ti", 0.1325, 0.6232, 0.5214], ["O", 0.922, 0.7356, 0.9541], ["O", 0.1404, 0.1276, 0.46], ["O", 0.9582, 0.0062, 0.4962], ["O", 0.4653, 0.4814, 0.5793], ["O", 0.2917, 0.2842, 0.4834], ["Ti", 0.807, 0.7129, 0.5467], ["O", 0.8158, 0.7407, 0.4884], ["O", 0.1056, 0.7737, 0.8303], ["O", 0.643, 0.8801, 0.6385], ["O", 0.3732, 0.8851, 0.4584], ["O", 0.1222, 0.6352, 0.9837], ["Ti", 0.6945, 0.7386, 0.8331], ["O", 0.7235, 0.0075, 0.5404], ["O", 0.1963, 0.0342, 0.9565], ["Ti", 0.4561, 0.2134, 0.9174], ["Ti", 0.5917, 0.7615, 0.6744], ["Ti", 0.8197, 0.9245, 0.902], ["O", 0.2601, 0.4834, 0.9379], ["O", 0.8054, 0.1589, 0.7504], ["Ti", 0.0618, 0.9347, 0.8325], ["O", 0.3564, 0.8653, 0.9821], ["O", 0.7277, 0.2179, 0.4859], ["Ti", 0.4712, 0.2717, 0.8152], ["Ti", 0.8088, 0.8194, 0.7493], ["O", 0.3014, 0.0145, 0.7222], ["Ti", 0.6614, 0.1483, 0.7162], ["Ti", 0.2583, 0.694, 0.833], ["Ti", 0.4303, 0.933, 0.7361], ["O", 0.4519, 0.0626, 0.8677], ["O", 0.9655, 0.5115, 0.9155], ["Si", 0.7046, 0.4827, 0.8207], ["O", 0.0397, 0.4384, 0.5801], ["Ti", 0.8397, 0.6177, 0.92], ["O", 0.8732, 0.1525, 0.585], ["Ti", 0.6312, 0.1323, 0.5208], ["Ti", 0.7243, 0.2528, 0.6147], ["Ti", 0.1444, 0.1445, 0.9204], ["Ti", 0.5808, 0.9822, 0.8288], ["Ti", 0.7163, 0.2048, 0.8549], ["O", 0.854, 0.9527, 0.7187], ["O", 0.6163, 0.2189, 0.5707], ["O", 0.6572, 0.1538, 0.9956], ["O", 0.0578, 0.7182, 0.5637], ["O", 0.3396, 0.0835, 0.629], ["O", 0.6312, 0.6176, 0.458], ["O", 0.6413, 0.3518, 0.8261], ["O", 0.0267, 0.5484, 0.4855], ["O", 0.2739, 0.4775, 0.7403], ["O", 0.0673, 0.2103, 0.5409], ["O", 0.7352, 0.5547, 0.9565], ["Si", 0.096, 0.8251, 0.5987], ["O", 0.6139, 0.6012, 0.8184], ["O", 0.9636, 0.5566, 0.6518], ["O", 0.0022, 0.493, 0.8172], ["O", 0.4417, 0.382, 0.7774], ["O", 0.8661, 0.3581, 0.6176], ["O", 0.2282, 0.5175, 0.8337], ["O", 0.3155, 0.7009, 0.7788], ["O", 0.4817, 0.3145, 0.963], ["O", 0.7837, 0.4819, 0.7754], ["O", 0.8654, 0.2722, 0.8626], ["O", 0.3118, 0.2789, 0.5662], ["Ti", 0.3776, 0.4196, 0.5361], ["O", 0.7803, 0.7601, 0.8857], ["O", 0.4579, 0.5242, 0.6983], ["Ti", 0.3149, 0.0229, 0.837], ["O", 0.7924, 0.9731, 0.9549], ["Ti", 0.1506, 0.4441, 0.7814], ["O", 0.838, 0.8546, 0.5751], ["O", 0.2138, 0.7281, 0.4878], ["O", 0.9366, 0.9791, 0.7942], ["O", 0.6476, 0.7386, 0.5556], ["O", 0.2097, 0.665, 0.6915], ["Ti", 0.0109, 0.2715, 0.5913], ["Si", 0.9246, 0.4937, 0.6069], ["Si", 0.9151, 0.0589, 0.7492], ["O", 0.2517, 0.5204, 0.5355], ["O", 0.043, 0.9563, 0.5826], ["O", 0.108, 0.3393, 0.8765], ["O", 0.5124, 0.0689, 0.486], ["O", 0.5637, 0.8283, 0.8628], ["O", 0.7941, 0.516, 0.8615], ["O", 0.8655, 0.3633, 0.9863], ["O", 0.0445, 0.5194, 0.7391], ["Ti", 0.2582, 0.4062, 0.8875], ["O", 0.3821, 0.6422, 0.8748], ["O", 0.8723, 0.3854, 0.4571], ["Ti", 0.0418, 0.6661, 0.6857], ["Ti", 0.2257, 0.1881, 0.5281], ["Ti", 0.2833, 0.2293, 0.6466], ["O", 0.6232, 0.2282, 0.8982], ["O", 0.9695, 0.9503, 0.8838], ["O", 0.5702, 0.0083, 0.7203]]}, "definitions": "The barrier for holes is the channel's valence edge less the insulator's, and that for electrons is the insulator's conduction edge less the channel's. By our own rule, the glass's valence edge passes over one filled level for every 20 anions, which in oxides usually puts it 0.2 to 0.7 eV under the highest, and with nitrogen can put it further. Its conduction edge passes over up to as many empty levels that are spread over fewer than ten atoms.", "run_times": ["r²SCAN and HSE06 on the channel's crystal in our DFT code (8 atoms): 120 s on 16 vCPUs (Intel Xeon).", "melt, quench and vibrations of the glass with PET-MAD, 6 runs (108 atoms): 3,238 to 3,544 s each on 4 vCPUs (AMD EPYC).", "r²SCAN relaxation of the glass in our DFT code, 6 runs (108 atoms): 211 to 749 s each on 16 vCPUs (AMD EPYC, Intel Xeon).", "levels of the glass in our DFT code, once with HSE06 and twice with dielectric-dependent PBE0, 6 runs (108 atoms): 334 to 877 s each on 16 vCPUs (AMD EPYC, Intel Xeon).", "melt and quench of the insulator on the channel with PET-MAD, 10 runs (224 atoms): 777 to 1,998 s each on 16 vCPUs (AMD EPYC, Intel Xeon).", "r²SCAN relaxation of the stack in our DFT code, 10 runs (224 atoms): 154 to 647 s each on 16 vCPUs (AMD EPYC, Intel Xeon)."]}